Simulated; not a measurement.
{"formula": "TlHgIBr2", "space_group": "P2_1/m", "property": "band gap", "method": {"name": "HSE06, without phonons or spin–orbit coupling, but for the values that name the coupling", "program": "dft", "known_error": "In our tests on 150 semiconductors to which it gave 1 to 4 eV, HSE06 missed the measured gap by 0.3 eV on average, and was up to about 1 eV too narrow in ionic ones."}, "notes": ["The change that spin–orbit coupling makes to the gap is from HSE06 made self-consistent with it.", "In our tests on five halides of Tl or Pb, HSE06's gap with the coupling was 0.4 to 1.0 eV narrower than the measured one.", "Coordinates of k are in the reciprocal axes of the conventional cell."], "caution": "The crystal's structure or ground state is in some doubt; see the notes after the results.", "values": {"band_gap_eV": 2.92, "gap_type": "indirect", "valence_top_at": "zone-boundary point k = (0, 0, 0.5)", "conduction_bottom_at": "Γ", "least_direct_gap_eV": 3.07, "least_direct_gap_at": "zone-boundary point k = (0.5, 0, 0.5)", "band_gap_with_spin_orbit_eV": 2.79, "least_direct_gap_with_spin_orbit_eV": 2.88}, "structure": {"cell": {"a": 8.242, "b": 6.081, "c": 7.156, "beta": 80.49}, "sites": [["Tl", "2e", 0.3779, 0.25, 0.2021], ["Hg", "2e", 0.0457, 0.25, 0.7027], ["I", "2e", 0.3722, 0.25, 0.7002], ["Br", "2e", 0.7577, 0.25, 0.9048], ["Br", "2e", 0.9836, 0.25, 0.333]], "relaxed_in": "r²SCAN+rVV10", "starting_structure": "a calculated one from the Alexandria database"}, "ground_state": {"method": "r²SCAN+rVV10", "program": "dft", "energy_above_hull_meV_per_atom": 35, "band_gap_eV": 2.35, "band_gap_with_spin_orbit_eV": 2.22, "magnetic_order": "none"}, "notes_on_the_results": {"notes": ["The remaining notes are on the crystal's structure and ground state.", "The crystal's relaxation moved far from the starting structure.", "The crystal's strongest bonds, judged by their lengths, formed layers before its relaxation, and now form a three-dimensional network."]}, "run_times": {"this_property": ["HSE06 single point with band energies, 2 runs (10 atoms): 10 s (12 k-points, bands at 2 k-points) and 26 s (36 k-points, bands at 7 k-points) on 16 vCPUs (Intel Xeon).", "HSE06+SOC single point with band energies (10 atoms, 12 k-points, bands at 2 k-points): 1.7 min on 16 vCPUs (Intel Xeon).", "Together these used 37 vCPU-minutes."]}}